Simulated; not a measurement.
{"formula": "Ni6Ge2Si", "space_group": "P-62m", "property": "band gap", "method": {"name": "HSE06, without phonons or spin–orbit coupling", "program": "dft", "known_error": "In our tests HSE06 closed several narrow gaps, of up to 0.3 eV, and an optical one of 0.75 eV. A zero can also be false where the real crystal has a lower symmetry."}, "structure": {"cell": {"a": 6.167, "c": 3.154}, "sites": [["Ni", "3f", 0.2587, 0, 0], ["Ni", "3g", 0.6155, 0, 0.5], ["Ge", "2c", "1/3", "2/3", 0], ["Si", "1b", 0, 0, 0.5]], "relaxed_in": "r²SCAN", "starting_structure": "a calculated one from the Open Quantum Materials Database"}, "values": {"band_gap_eV": 0.0}, "ground_state": {"method": "r²SCAN", "program": "dft", "energy_above_hull_meV_per_atom": 0, "band_gap_eV": 0.0, "magnetic_order": "none"}, "run_times": {"this_property": ["HSE06 single point with band energies (9 atoms, 225 k-points, bands at 3 k-points): 91 s on 16 vCPUs (AMD EPYC)."]}}